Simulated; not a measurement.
{"formula": "Ag2Au4In3", "space_group": "C2/m", "property": "orbital make-up of the electronic states", "method": {"name": "r²SCAN, with Löwdin's projections of the states", "program": "our DFT code", "known_error": "In our tests on 61 crystals, our DFT code and VASP agreed within 0.05 eV on a centre and 1 point on a share nine times in ten, but another choice of orbitals often changes a share by 10 to 60% of itself, and typically moves a centre by 0.1 eV, or by 0.3 for an early metal's d and 0.7 for a metal's p."}, "notes": ["Our DFT code projects the states on free atoms' orbitals, made orthogonal by Löwdin's method, and our own script averages over energy, so counts and shares are approximate.", "A shell's centre is the mean energy of the middle 80% of its filled states, over all its element's atoms, and its marks are the means around their 10% and 90% points. Its count includes its share of the bonds, so a formally empty shell has one too.", "Energies are from the Fermi level, and states are counted down to −12 eV, or −17 for In 5s and In 5p. A shell may have gaps between its marks, so its centre is a mean and needn't be a level. Weight in a distant band can pull a mark far out, and the centre too.", "Densities of states are of both spins, and are converged to about 5%, except beside narrow peaks and in dips. Those at the Fermi level are averaged over about 0.1 eV, so beside a steep edge they take in its tail.", "The rest of the states lies in shells that aren't named, such as most elements' outer s, or in no orbital, as between the atoms. Most metals' empty p shells aren't projected on, so their neighbours' counts and shares take in part of that weight.", "These states are calculated without spin–orbit coupling, which would split Au 5d and In 5p."], "values": {"filled_shells": {"Ag 4d": {"electrons_per_atom": 9.8, "centre_eV": -4.81, "lower_mark_eV": -5.9, "upper_mark_eV": -3.7}, "Au 5d": {"electrons_per_atom": 9.7, "centre_eV": -4.88, "lower_mark_eV": -6.2, "upper_mark_eV": -3.5}, "In 5s": {"electrons_per_atom": 1.4, "centre_eV": -5.8, "lower_mark_eV": -8.8, "upper_mark_eV": -1.1}, "In 5p": {"electrons_per_atom": 2.3, "centre_eV": -3.72, "lower_mark_eV": -7.2, "upper_mark_eV": -0.6}}, "states_at_the_fermi_level_per_eV_per_atom": 0.27, "mean_states_per_eV_per_atom_in_ranges_from_the_fermi_level": {"−1.5 to 0 eV": 0.29, "−0.3 to 0 eV": 0.25, "0 to 0.3 eV": 0.27, "0 to 1.5 eV": 0.29}, "shares_at_the_fermi_level_percent": {"In 5p": 47, "In 5s": 12, "Au 5d": 11, "Ag 4d": 4, "the rest": 27}, "states_at_the_fermi_level_per_eV_per_atom_of_its_element": {"Ag 4d": 0.043, "Au 5d": 0.064, "In 5s": 0.098, "In 5p": 0.37}}, "structure": {"cell": {"a": 9.307, "b": 3.732, "c": 10.465, "beta": 97.85}, "sites": [["Ag", "4i", 0.3585, 0, 0.7823], ["Au", "4i", 0.1294, 0, 0.4356], ["Au", "4i", 0.3166, 0, 0.0947], ["In", "2a", 0, 0, 0], ["In", "4i", 0.3979, 0, 0.3535]], "relaxed_in": "r²SCAN", "starting_structure": "a calculated one from the Alexandria database"}, "ground_state": {"method": "r²SCAN", "program": "our DFT code", "energy_above_hull_meV_per_atom": 55, "magnetic_order": "none"}, "notes_on_the_results": {"notes": ["Within 1.5 eV of the Fermi level the density of states, per eV and atom and averaged over about 0.1 eV, is highest (0.34) at the upper end of that range. Within 1.5 eV of the Fermi level it is lowest (0.25) at −0.15 eV."]}, "run_times": {"this_property": ["Our DFT code, r²SCAN single point with density of states (9 atoms, 400 k-points, 2,527-point k-mesh for the density of states): 50 s on 16 vCPUs (AMD EPYC)."]}}